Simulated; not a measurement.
{"formula": "Sr6MgZn5", "space_group": "Cmmm", "property": "Bader charges", "method": {"name": "r²SCAN, with Bader's analysis of the density", "program": "our DFT code", "known_error": "In our tests on over 100 crystals, our DFT code's and VASP's mean charges of an element differed by 0.01 e in the median, and by about 0.3 e at most, in perchlorates, where our DFT code's match a calculation with all the electrons."}, "notes": ["Sites are numbered by element in the order of the structure's list, and are given only where an element's atoms differ by 0.05 e or more.", "A Bader charge is not an oxidation state: in a salt it's usually smaller, and in an alloy it also counts how the atoms share the space.", "Our own script averages the atoms' charges, and gives any maximum of the density on a bond between two like atoms of a non-metal or metalloid to those atoms.", "Electrons between the atoms, as in an electride, count as an atom's unless the density has a maximum there."], "values": {"mean_charges_e": {"Sr": 1.21, "Mg": -0.66, "Zn": -1.32}, "charges_of_unlike_sites_e": {"Zn1": -1.32, "Zn2": -1.35, "Zn3": -1.28}, "mean_basin_volumes_Å3": {"Sr": 22.7, "Mg": 35.8, "Zn": 38.6}}, "structure": {"cell": {"a": 5.544, "b": 16.673, "c": 7.902}, "sites": [["Sr", "4k", 0, 0, 0.2634], ["Sr", "8n", 0, 0.3288, 0.2543], ["Mg", "2b", 0.5, 0, 0], ["Zn", "2c", 0.5, 0, 0.5], ["Zn", "4i", 0, 0.1556, 0], ["Zn", "4j", 0, 0.1667, 0.5]], "relaxed_in": "r²SCAN", "starting_structure": "a calculated one from the Alexandria database"}, "ground_state": {"method": "r²SCAN", "program": "our DFT code", "energy_above_hull_meV_per_atom": 49, "magnetic_order": "none"}, "run_times": {"this_property": ["Our DFT code, r²SCAN single point with Bader charges (12 atoms, 300 k-points): 14 s on 16 vCPUs (AMD EPYC)."]}}